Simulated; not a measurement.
{"formula": "Gd2Fe3Si5", "space_group": "P4/mnc", "property": "electric field gradients and quadrupole couplings", "method": {"name": "r²SCAN", "program": "dft", "known_error": "In our tests on 74 crystals, none a known magnet or with a U, 83 quadrupole couplings lay typically 10% from the measured ones, but small ones can be far off, and in four salts with nearly degenerate d orbitals Fe's Mössbauer splittings were mostly 1.6 to 3 times too large."}, "notes": ["The gradients are for atoms at rest. Vzz is the tensor's principal value of largest size. A coupling is the size of eQVzz/h, for the isotope's tabulated quadrupole moment Q (Stone, IAEA, INDC(NDS)-0833, 2021). A site's number counts its element's sites in the structure's order.", "Spin–orbit coupling is left out, which can move the gradients at and beside Gd. In our tests it moved some heavy elements' by next to nothing, and Bi's in Bi₂Se₃ by over half.", "The gradient at Gd is less sure than the known error says: in our tests on three metals, Gd's was 0.4 to 1.6 times the measured one.", "The gradients are those of the magnetic state, whose order, uneven filling of the orbitals or slight distortion can give a site a gradient or an asymmetry that the structure's symmetry forbids. Where it makes a site's atoms differ, the largest is given. An NQR line leaves out the hyperfine field of that order, which would split it.", "The remaining notes are on the crystal's structure and ground state.", "r²SCAN puts the magnetic metals Cr, Fe and Co too low in energy beside many of their compounds, so one that has been made can seem unstable, most of all where that element is among its competing phases.", "r²SCAN can give a metal moments that are too large, or that the real one lacks, and can choose the wrong order."], "caution": "The crystal's structure or ground state is in some doubt; see the notes after the results.", "structure": {"cell": {"a": 10.352, "c": 5.547}, "sites": [["Gd", "8h", 0.068, 0.2366, 0], ["Fe", "4d", 0, 0.5, 0.25], ["Fe", "8h", 0.3534, 0.6241, 0], ["Si", "4e", 0, 0, 0.2794], ["Si", "8g", 0.1777, 0.6777, 0.25], ["Si", "8h", 0.1785, 0.4809, 0]], "relaxed_in": "r²SCAN", "starting_structure": "a calculated one from the Open Quantum Materials Database"}, "values": {"sites": {"Gd": {"Vzz_1e21_V_per_m2": 8.24, "asymmetry": 0.35, "Vzz_axis": "at right angles to c", "isotope": "155Gd", "quadrupole_coupling_size_MHz": 253, "highest_NQR_line_MHz": 129}, "Fe1": {"Vzz_1e21_V_per_m2": 2.18, "asymmetry": 0.35}, "Fe2": {"Vzz_1e21_V_per_m2": 2.34, "asymmetry": 0.49}, "Si1": {"Vzz_1e21_V_per_m2": 3.45, "asymmetry": 0.03}, "Si2": {"Vzz_1e21_V_per_m2": 3.8, "asymmetry": 0.69}, "Si3": {"Vzz_1e21_V_per_m2": -4.11, "asymmetry": 0.46}}}, "ground_state": {"method": "r²SCAN", "program": "dft", "energy_above_hull_meV_per_atom": 9, "magnetic_order": "antiferromagnetic", "kind_of_order_is_decided_in_this_method": false}, "notes_on_the_results": {"notes": ["At Fe1, Fe2, Si1, Si2 and Si3, a coarser mesh of k-points may change the gradient by up to a quarter, or by 0.04 × 10²¹ V/m² where it is small.", "The remaining notes are on the crystal's structure and ground state.", "The magnetic order is undecided, since the lowest states are too close to rank with confidence."]}, "run_times": {"this_property": ["r²SCAN single point with electric field gradients, 2 runs (40 atoms, spin-polarised): 8.7 min (90 k-points) and 26 min (192 k-points) on 16 vCPUs (AMD EPYC)."]}}